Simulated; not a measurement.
{"material": "amorphous Nb₀.₉Mg₀.₁O₁.₄₃N₀.₆₁ on GaN", "family": "amorphous insulators on GaN and silicon carbide", "design": {"channel": "GaN", "host": "Nb", "guest": "Mg", "share": 0.1, "nitrogen": 0.3}, "what": "one cell of amorphous Nb₀.₉Mg₀.₁O₁.₄₃N₀.₆₁", "formula": "Mg3Nb31N21O49", "method": "Quenched from the melt with the learned potential PET-MAD, which also gave the vibrations, and relaxed with its cell in r²SCAN (our DFT code). The gap with vibrations is from one snapshot, so its difference from the gap at rest is noisy. A gap is at Γ. It passes over one filled level for every 20 anions, and up to as many empty ones that are spread over fewer than ten atoms. The optical permittivity is from r²SCAN in VASP.", "check_against_measurements": {"summary": "Barriers for holes were compared with 18 photoemission values from three groups, mostly of simple oxides on GaN. A change of insulator within one group's values was 0.63 eV off, against 1.03 eV for predicting no change, but among the metal oxides alone it was hardly better than predicting no change. Barriers for electrons failed the same check (1.6 eV off, no better than no change), and oxynitrides, the interface's own dipole and the other properties are unchecked.", "properties": {"barrier for holes": {"bar": "missed, with an error in a change of 0.63 eV, where 0.5 was allowed and predicting no change gives 1.03", "least_change_taken_as_resolved": "0.65 eV"}}, "failed": {"barrier for electrons": "an error in a change of 1.63 eV, against a bar of 0.50 and 1.60 for predicting no change"}}, "known_limit": "Against 12 measured cases on GaN and SiC, ten of this method's conduction edges were within about 0.8 eV, as often high as low. MgO's was about 3 eV too low, and that of an oxide of Al and Ti 1.5 eV too high. So a change in the barrier for electrons between insulators was no better than predicting none.", "caveats": ["By our own rule, a cell is partly crystallised if its cations' strongest Bragg peak is over half a perfect crystal's. Glassy ones have 0.15 to 0.4 of it, and some lie between.", "The hybrid's gaps of these glasses can miss those of real films by about 2 eV either way. Silica's is 9.9 eV against a measured 8.9 (Afanas'ev and Stesmans, 2000), and MgO's barriers on GaN are 2.3 eV for holes and 0.1 for electrons, against a measured 1.2 and 2.8 (Supardan and colleagues, 2019)."], "quench_ps": 14.7, "partly_crystallised": false, "gap_ev": {"r2scan": 2.538, "hse06": 3.312, "dielectric_dependent_pbe0": 3.441, "dielectric_dependent_pbe0_with_vibrations": 3.197}, "cations": {"Mg": {"anions_around": 5.333, "median_bond_angstrom": 2.074}, "Nb": {"anions_around": 5.323, "median_bond_angstrom": 1.972}}, "largest_force_left_ev_angstrom": 0.044, "structure_from_learned_potential": {"lattice_angstrom": [[11.573, 0.0, 0.0], [0.0, 11.573, 0.0], [0.0, 0.0, 11.573]], "sites_fractional": [["N", 0.052, 0.8227, 0.6165], ["Nb", 0.7673, 0.2393, 0.9464], ["Nb", 0.6315, 0.9725, 0.8743], ["O", 0.2599, 0.8896, 0.7818], ["Nb", 0.4311, 0.7478, 0.9233], ["O", 0.3639, 0.6031, 0.957], ["O", 0.2363, 0.0006, 0.549], ["Nb", 0.3208, 0.2605, 0.0621], ["O", 0.1956, 0.2797, 0.1592], ["O", 0.9772, 0.6286, 0.4247], ["Nb", 0.4544, 0.8, 0.1813], ["O", 0.8699, 0.1382, 0.8903], ["N", 0.3827, 0.793, 0.5936], ["O", 0.1084, 0.4116, 0.4871], ["O", 0.6191, 0.7285, 0.2619], ["Nb", 0.0523, 0.6326, 0.8652], ["O", 0.0685, 0.2366, 0.963], ["O", 0.3195, 0.3228, 0.9099], ["Nb", 0.6704, 0.723, 0.6754], ["O", 0.0315, 0.9111, 0.3675], ["O", 0.2524, 0.4872, 0.3229], ["Nb", 0.3128, 0.1439, 0.4879], ["N", 0.2059, 0.7542, 0.4657], ["O", 0.4031, 0.4918, 0.7324], ["N", 0.7067, 0.8782, 0.9876], ["O", 0.7306, 0.5651, 0.4102], ["O", 0.1986, 0.7071, 0.2517], ["O", 0.8353, 0.9421, 0.5776], ["O", 0.8471, 0.0551, 0.367], ["O", 0.192, 0.2081, 0.3995], ["Nb", 0.9125, 0.8718, 0.7066], ["Nb", 0.1525, 0.4965, 0.6265], ["Nb", 0.4881, 0.8846, 0.4917], ["O", 0.8117, 0.9701, 0.1503], ["O", 0.4418, 0.1721, 0.1303], ["N", 0.0097, 0.1259, 0.1956], ["O", 0.1666, 0.6228, 0.7458], ["Nb", 0.3647, 0.3365, 0.7505], ["N", 0.5383, 0.7143, 0.0388], ["Nb", 0.9497, 0.9849, 0.239], ["O", 0.803, 0.8353, 0.3193], ["O", 0.5469, 0.3283, 0.7], ["N", 0.2816, 0.5664, 0.5436], ["N", 0.4752, 0.9318, 0.8818], ["O", 0.6536, 0.0783, 0.7331], ["Nb", 0.011, 0.2669, 0.1258], ["Nb", 0.3287, 0.0389, 0.8495], ["O", 0.3898, 0.4008, 0.1151], ["O", 0.495, 0.7096, 0.7704], ["Nb", 0.4266, 0.6221, 0.6137], ["Nb", 0.3058, 0.6323, 0.3754], ["O", 0.4185, 0.6326, 0.2309], ["Nb", 0.1707, 0.7782, 0.1123], ["Nb", 0.7845, 0.7402, 0.9159], ["N", 0.3331, 0.8261, 0.0685], ["Nb", 0.0493, 0.775, 0.4534], ["N", 0.9358, 0.7584, 0.8449], ["O", 0.2901, 0.0979, 0.9902], ["Nb", 0.5909, 0.5784, 0.3269], ["Nb", 0.4822, 0.5271, 0.0609], ["N", 0.6584, 0.1869, 0.2423], ["N", 0.5663, 0.928, 0.1653], ["N", 0.7306, 0.8499, 0.774], ["N", 0.0136, 0.3726, 0.2538], ["Nb", 0.5729, 0.2359, 0.3697], ["Nb", 0.8576, 0.5671, 0.5271], ["O", 0.9719, 0.4997, 0.8748], ["O", 0.5946, 0.5625, 0.6347], ["Mg", 0.8952, 0.4091, 0.7424], ["O", 0.2054, 0.3729, 0.713], ["O", 0.5671, 0.3975, 0.389], ["Nb", 0.2271, 0.8586, 0.6215], ["Nb", 0.1468, 0.3599, 0.3395], ["O", 0.9799, 0.9981, 0.7706], ["Mg", 0.6245, 0.4701, 0.7958], ["Nb", 0.5383, 0.1598, 0.6618], ["Nb", 0.7193, 0.8281, 0.1568], ["N", 0.8218, 0.6966, 0.6136], ["N", 0.6414, 0.125, 0.9775], ["N", 0.6226, 0.8099, 0.5388], ["O", 0.6009, 0.5073, 0.1813], ["Nb", 0.0361, 0.1589, 0.8226], ["O", 0.7118, 0.6222, 0.8311], ["N", 0.4675, 0.6167, 0.445], ["Nb", 0.5843, 0.0935, 0.1321], ["N", 0.1201, 0.6687, 0.0087], ["N", 0.425, 0.1573, 0.7863], ["O", 0.9882, 0.2665, 0.7248], ["O", 0.0491, 0.8863, 0.1383], ["Mg", 0.6319, 0.4037, 0.5563], ["O", 0.4156, 0.8415, 0.3464], ["O", 0.1874, 0.1118, 0.7813], ["O", 0.6332, 0.2188, 0.5207], ["O", 0.7549, 0.3544, 0.8356], ["O", 0.7927, 0.4339, 0.6003], ["O", 0.9887, 0.5236, 0.638], ["O", 0.8526, 0.2961, 0.0708], ["Nb", 0.7575, 0.9432, 0.4326], ["O", 0.4261, 0.1651, 0.3666], ["O", 0.5577, 0.4544, 0.9487], ["O", 0.801, 0.7056, 0.0824], ["O", 0.6081, 0.9974, 0.4076], ["O", 0.46, 0.0369, 0.567], ["N", 0.3576, 0.249, 0.5931]]}, "structure_after_r2scan": {"lattice_angstrom": [[11.782, -0.077, 0.025], [-0.077, 11.141, 0.007], [0.025, 0.007, 11.641]], "sites_fractional": [["N", 0.0423, 0.8299, 0.6125], ["Nb", 0.7742, 0.2501, 0.9522], ["Nb", 0.6339, 0.9758, 0.8799], ["O", 0.2611, 0.8814, 0.7883], ["Nb", 0.4364, 0.7434, 0.926], ["O", 0.3678, 0.5942, 0.9527], ["O", 0.2335, 0.9907, 0.5653], ["Nb", 0.3053, 0.2584, 0.0586], ["O", 0.1906, 0.2801, 0.1671], ["O", 0.9641, 0.6314, 0.4117], ["Nb", 0.459, 0.7945, 0.1854], ["O", 0.8828, 0.1489, 0.9081], ["N", 0.3753, 0.7892, 0.5903], ["O", 0.1146, 0.4126, 0.4853], ["O", 0.6217, 0.7179, 0.2572], ["Nb", 0.0598, 0.6484, 0.8548], ["O", 0.082, 0.2538, 0.9672], ["O", 0.3131, 0.3228, 0.9077], ["Nb", 0.6728, 0.7242, 0.6792], ["O", 0.0302, 0.9163, 0.3672], ["O", 0.2643, 0.4791, 0.325], ["Nb", 0.3009, 0.1375, 0.4929], ["N", 0.1945, 0.7397, 0.4665], ["O", 0.4065, 0.4946, 0.7361], ["N", 0.7083, 0.8726, 0.9886], ["O", 0.7239, 0.5546, 0.4137], ["O", 0.2107, 0.7011, 0.2469], ["O", 0.8298, 0.9532, 0.5726], ["O", 0.8469, 0.0657, 0.3552], ["O", 0.1831, 0.1963, 0.3998], ["Nb", 0.9057, 0.8817, 0.7023], ["Nb", 0.1545, 0.5036, 0.6187], ["Nb", 0.4817, 0.8829, 0.4935], ["O", 0.8323, 0.9498, 0.1461], ["O", 0.4275, 0.1674, 0.1213], ["N", 0.9997, 0.1404, 0.1877], ["O", 0.1692, 0.6556, 0.726], ["Nb", 0.3578, 0.3345, 0.749], ["N", 0.5408, 0.7046, 0.0391], ["Nb", 0.9608, 0.9881, 0.2331], ["O", 0.7895, 0.8348, 0.3277], ["O", 0.5438, 0.3273, 0.6996], ["N", 0.2945, 0.5571, 0.5438], ["N", 0.4794, 0.9347, 0.8909], ["O", 0.6564, 0.0817, 0.7394], ["Nb", 0.0094, 0.2889, 0.1227], ["Nb", 0.3257, 0.0338, 0.8523], ["O", 0.3789, 0.3988, 0.1115], ["O", 0.501, 0.7114, 0.7682], ["Nb", 0.4356, 0.6195, 0.6153], ["Nb", 0.3121, 0.6303, 0.3785], ["O", 0.4247, 0.6239, 0.231], ["Nb", 0.1838, 0.7803, 0.1117], ["Nb", 0.7901, 0.739, 0.9159], ["N", 0.344, 0.825, 0.07], ["Nb", 0.0432, 0.7752, 0.4543], ["N", 0.9373, 0.767, 0.8429], ["O", 0.2781, 0.0871, 0.9917], ["Nb", 0.5876, 0.5617, 0.3287], ["Nb", 0.4858, 0.5185, 0.0597], ["N", 0.6422, 0.1865, 0.2391], ["N", 0.5734, 0.9256, 0.1671], ["N", 0.7352, 0.8549, 0.7753], ["N", 0.0201, 0.3902, 0.255], ["Nb", 0.5646, 0.2118, 0.377], ["Nb", 0.8557, 0.5664, 0.5218], ["O", 0.9835, 0.5083, 0.865], ["O", 0.5985, 0.5574, 0.6355], ["Mg", 0.8984, 0.4171, 0.7383], ["O", 0.2014, 0.3896, 0.7213], ["O", 0.5622, 0.3823, 0.3935], ["Nb", 0.2169, 0.8392, 0.6333], ["Nb", 0.1497, 0.3558, 0.3365], ["O", 0.973, 0.0115, 0.7674], ["Mg", 0.6221, 0.4647, 0.7958], ["Nb", 0.5395, 0.1558, 0.6672], ["Nb", 0.7224, 0.819, 0.157], ["N", 0.8183, 0.7004, 0.6097], ["N", 0.6497, 0.1281, 0.981], ["N", 0.6087, 0.8089, 0.5492], ["O", 0.5944, 0.488, 0.1818], ["Nb", 0.0422, 0.1683, 0.8287], ["O", 0.7143, 0.6189, 0.8306], ["N", 0.4729, 0.6134, 0.443], ["Nb", 0.5704, 0.096, 0.1255], ["N", 0.1277, 0.6793, 0.9976], ["N", 0.4205, 0.1565, 0.7858], ["O", 0.9951, 0.2747, 0.7285], ["O", 0.0731, 0.8992, 0.1407], ["Mg", 0.6382, 0.398, 0.5539], ["O", 0.4113, 0.8345, 0.3448], ["O", 0.1881, 0.115, 0.7857], ["O", 0.632, 0.212, 0.528], ["O", 0.7602, 0.3578, 0.8327], ["O", 0.7981, 0.427, 0.5974], ["O", 0.9913, 0.5346, 0.628], ["O", 0.854, 0.3238, 0.0717], ["Nb", 0.7564, 0.9587, 0.4279], ["O", 0.4138, 0.1531, 0.3698], ["O", 0.5595, 0.4399, 0.9495], ["O", 0.8009, 0.694, 0.0791], ["O", 0.6034, 0.009, 0.4103], ["O", 0.4534, 0.0375, 0.5716], ["N", 0.3415, 0.254, 0.5929]]}, "run_times": ["r²SCAN and HSE06 on the channel's crystal in our DFT code (4 atoms): 11 s on 16 vCPUs (Intel Xeon).", "melt, quench and vibrations of the glass with PET-MAD, 6 runs (104 atoms): 1,866 to 2,511 s each on 4 vCPUs (AMD EPYC).", "r²SCAN relaxation of the glass in our DFT code, 6 runs (104 atoms): 157 to 691 s each on 16 vCPUs (AMD EPYC, Intel Xeon).", "levels of the glass in our DFT code, once with HSE06 and twice with dielectric-dependent PBE0, 6 runs (104 atoms): 271 to 419 s each on 16 vCPUs (AMD EPYC, Intel Xeon).", "melt and quench of the insulator on the channel with PET-MAD, 10 runs (288 atoms): 889 to 1,727 s each on 16 vCPUs (AMD EPYC, Intel Xeon).", "r²SCAN relaxation of the stack in our DFT code, 10 runs (378 atoms): 453 to 1,367 s each on 16 vCPUs (AMD EPYC, Intel Xeon)."]}